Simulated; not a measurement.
{"material": "amorphous As₁₂Ge₈S₈₀", "family": "infrared chalcogenide glasses", "design": {"base": "S", "second": "As", "second_percent": 12, "third": "Ge", "third_percent": 8, "fourth": null, "fourth_percent": 0}, "nominal_atomic_percent": {"As": 12.0, "Ge": 8.0, "S": 80.0}, "method": "One cell of this glass, which learned potentials quenched from the melt and DFT then relaxed. One cell's values scatter about the glass's. The melts were cooled under a load, which was chosen to bring six trial glasses near their measured densities. So fast a quench leaves more disorder than a real glass has, and the composition may really crystallise or unmix. VASP then calculated the cells in r²SCAN+rVV10 at one k-point, without spin. A learned potential proposes how the ions follow a strain or a field, and directions in which it slides are pinned. That can leave one cell's modulus a fifth too high. The moduli are Voigt's averages, an upper bound. Neighbours are counted within 0.4 Å of the sum of their covalent radii but not across four-membered rings, and their means are over the atoms. The mean bond length averages each kind of bond's median. The formation energy is from the elements' crystals and molecules, with no correction. The electrons' responses are plain r²SCAN's. The spectrum is of independent electrons on a finer mesh, with the empty bands raised by HSE06's shift. Tauc's line is fitted where α is 100,000 to 400,000 per cm. The index is at 1550 nm, from that spectrum alone. The index leaves out the defects' absorption, below the Tauc gap or under 0.25 eV in r²SCAN. A nearly gapless cell's index can be a fifth from the others'.", "check_against_measurements": {"summary": "Against measurements on chalcogenide films and glasses, this method's mean error, and its root-mean-square error in a change, were: density 3% low and 4% (32 cases, and 1 with no value); Young's modulus 14% low and 20% (32 cases); index 7% high and 11% (18 cases); dielectric constant κ 4% high and 24% (8 cases, and 2 with no value); Tauc gap 22% low and 29% (27 cases). Over amorphous materials of all sorts, they were 1% high and 2% for 50 bond lengths, and 1% high and 13% for 53 coordination numbers. Between like materials the Tauc gap did no better than predicting no change. There were too few cases to judge dielectric constant κ. No formation energy or thermal conductivity was compared.", "properties": {"density": {"bar": "met", "least_change_taken_as_resolved": "10%"}, "Young's modulus": {"bar": "missed, with an error in a change of 20%, against a bar of 13% and 44% for predicting no change", "least_change_taken_as_resolved": "22%"}, "refractive index": {"bar": "missed, with an error in a change of 11%, against a bar of 3.5% and 22% for predicting no change", "least_change_taken_as_resolved": "13%"}, "mean bond length": {"bar": "missed, with an error in a change of 2.7% among films, against a bar of 2% and 22% for predicting no change", "least_change_taken_as_resolved": "4%"}, "mean coordination number": {"bar": "missed, with an error in a change of 13% (15% among films), against a bar of 10% and 69% for predicting no change", "least_change_taken_as_resolved": "17%"}}, "failed": {"Tauc gap, between like materials": "an error in a change of 29%, against a bar of 9% and 24% for predicting no change"}}, "atoms_in_the_cell": {"As": 12, "Ge": 8, "S": 80}, "density_g_per_cm3": 2.473, "youngs_modulus_gpa": 12.453, "mean_coordination": 2.28, "mean_bond_length_angstrom": 2.181, "formation_energy_ev_per_atom": -0.056, "static_dielectric_constant": 5.71, "refractive_index": 2.144, "tauc_gap_ev": 2.471, "bulk_modulus_gpa": 9.94, "shear_modulus_gpa": 4.822, "electronic_dielectric_constant": 4.687, "hse06_gap_between_levels_at_gamma_ev": 2.731, "failures": [], "structure_from_the_learned_potential": {"cubic_cell_side_angstrom": 13.75, "positions_angstrom": {"As": [[13.647, 12.884, 7.529], [6.734, 10.288, 7.894], [4.0, 4.88, 6.82], [2.841, 0.691, 7.338], [2.95, 8.194, 3.53], [10.134, 3.418, 7.11], [11.751, 4.91, 4.359], [8.553, 0.847, 12.235], [8.216, 0.67, 8.855], [11.391, 4.418, 0.762], [7.09, 1.877, 1.349], [3.934, 12.869, 1.642]], "Ge": [[5.109, 12.848, 9.273], [6.202, 8.525, 2.494], [2.264, 3.682, 3.412], [8.199, 9.339, 5.254], [10.954, 12.325, 8.976], [6.772, 5.291, 1.675], [10.762, 9.938, 6.512], [7.628, 7.889, 13.076]], "S": [[4.512, 9.801, 3.14], [1.068, 6.405, 10.092], [12.253, 13.286, 10.569], [2.543, 9.333, 5.48], [5.782, 8.615, 0.304], [3.405, 1.294, 1.264], [7.403, 4.52, 10.201], [1.297, 9.339, 2.404], [2.959, 13.312, 9.335], [1.936, 4.527, 1.344], [4.252, 3.583, 8.676], [6.11, 6.084, 10.601], [13.193, 3.638, 13.328], [12.716, 8.485, 11.381], [9.416, 1.843, 10.38], [7.016, 12.932, 3.197], [9.163, 11.309, 5.763], [12.691, 3.974, 2.548], [11.807, 4.914, 7.588], [7.125, 4.003, 8.222], [4.898, 9.7, 9.071], [10.563, 3.076, 4.941], [5.079, 4.762, 0.263], [5.402, 11.021, 10.569], [0.6, 12.57, 5.393], [12.923, 3.394, 10.062], [12.396, 10.692, 0.617], [5.908, 12.352, 7.252], [3.477, 5.814, 0.992], [8.44, 4.947, 6.987], [11.729, 6.685, 0.476], [8.26, 9.24, 3.024], [12.356, 9.841, 4.946], [5.792, 12.805, 0.285], [4.99, 13.238, 3.636], [0.694, 1.245, 7.552], [11.563, 4.949, 9.593], [9.584, 8.05, 6.45], [3.853, 2.172, 12.015], [1.258, 1.769, 4.084], [11.485, 13.516, 7.15], [6.148, 9.118, 6.049], [2.799, 3.865, 11.467], [6.278, 0.836, 10.033], [13.584, 12.078, 13.366], [1.117, 8.364, 6.609], [2.388, 3.354, 9.529], [2.371, 9.477, 12.989], [11.637, 10.243, 8.548], [7.42, 2.657, 13.013], [7.85, 3.63, 2.626], [9.193, 9.503, 13.253], [2.583, 1.033, 13.131], [10.761, 7.855, 10.855], [11.728, 12.629, 3.21], [9.085, 0.695, 1.512], [8.393, 6.089, 0.351], [10.903, 11.748, 1.523], [2.296, 8.049, 10.039], [6.025, 6.507, 3.391], [13.68, 6.771, 11.785], [7.312, 7.723, 10.839], [2.566, 12.595, 5.921], [4.631, 3.019, 5.624], [1.741, 4.644, 6.672], [3.317, 8.079, 11.835], [11.565, 7.366, 2.426], [13.55, 11.866, 11.337], [12.305, 2.6, 11.798], [13.224, 8.053, 5.426], [4.497, 3.488, 3.641], [12.23, 0.81, 2.706], [1.536, 5.353, 4.757], [0.51, 0.869, 2.37], [10.155, 6.192, 3.33], [6.916, 11.682, 1.577], [9.808, 9.588, 11.296], [10.268, 1.227, 13.674], [8.813, 12.313, 9.538], [1.127, 8.419, 0.599]]}}, "structure_relaxed_by_dft": {"cubic_cell_side_angstrom": 13.952, "positions_angstrom": {"As": [[13.795, 13.045, 7.515], [6.855, 10.518, 7.876], [4.022, 4.815, 6.882], [2.862, 0.569, 7.46], [3.004, 8.165, 3.539], [10.351, 3.554, 7.335], [11.735, 5.125, 4.47], [8.719, 0.848, 12.473], [8.373, 0.691, 9.062], [11.613, 4.533, 0.916], [7.129, 1.885, 1.364], [3.778, 13.139, 1.655]], "Ge": [[5.253, 13.033, 9.396], [6.298, 8.603, 2.415], [2.244, 3.762, 3.515], [8.305, 9.624, 5.167], [11.115, 12.5, 9.065], [6.881, 5.313, 1.595], [10.882, 10.158, 6.519], [7.842, 7.972, 13.248]], "S": [[4.517, 9.787, 3.03], [1.194, 6.502, 10.406], [12.503, 13.425, 10.616], [2.563, 9.385, 5.445], [5.954, 8.7, 0.214], [3.413, 1.401, 1.27], [7.444, 4.593, 10.494], [1.318, 9.28, 2.415], [3.088, 13.446, 9.473], [1.99, 4.555, 1.394], [4.302, 3.434, 8.689], [6.242, 6.202, 10.917], [13.341, 3.679, 13.646], [12.912, 8.583, 11.588], [9.523, 1.901, 10.608], [6.879, 13.064, 3.171], [9.333, 11.562, 5.702], [12.869, 4.156, 2.752], [12.16, 4.914, 7.719], [7.3, 4.227, 8.468], [5.072, 9.859, 9.094], [10.601, 3.254, 5.128], [5.133, 4.765, 0.254], [5.6, 11.147, 10.608], [0.609, 12.818, 5.4], [13.155, 3.483, 10.386], [12.719, 10.981, 0.642], [6.028, 12.631, 7.348], [3.542, 5.827, 1.007], [8.773, 5.211, 7.455], [11.985, 6.798, 0.59], [8.312, 9.472, 2.933], [12.547, 10.031, 5.011], [5.647, 12.977, 0.306], [4.867, 13.211, 3.671], [0.745, 1.18, 7.764], [11.939, 5.103, 9.717], [9.676, 8.285, 6.347], [3.903, 2.063, 12.157], [1.345, 1.764, 4.157], [11.61, 13.757, 7.272], [6.23, 9.517, 5.945], [3.082, 3.863, 11.581], [6.431, 0.785, 10.248], [13.861, 12.312, 13.461], [1.139, 8.471, 6.602], [2.49, 3.409, 9.679], [2.51, 9.593, 13.25], [11.69, 10.389, 8.604], [7.381, 2.569, 13.196], [7.984, 3.66, 2.559], [9.475, 9.512, 13.515], [2.521, 1.175, 13.376], [10.962, 7.992, 10.993], [11.942, 12.926, 3.25], [9.07, 0.611, 1.489], [8.494, 6.073, 0.232], [11.218, 12.035, 1.538], [2.397, 8.16, 10.318], [6.21, 6.577, 3.309], [13.912, 6.898, 12.025], [7.489, 7.837, 11.015], [2.437, 12.542, 6.229], [4.615, 2.979, 5.646], [1.75, 4.571, 6.796], [3.487, 8.253, 12.069], [11.561, 7.511, 2.489], [13.752, 11.995, 11.456], [12.384, 2.727, 12.073], [13.396, 8.223, 5.482], [4.489, 3.635, 3.705], [12.403, 0.936, 2.823], [1.502, 5.395, 4.925], [0.471, 1.038, 2.42], [10.149, 6.255, 3.279], [6.786, 11.825, 1.545], [10.003, 9.684, 11.523], [10.334, 1.305, 0.044], [8.985, 12.525, 9.696], [1.223, 8.453, 0.574]]}}, "run_times": ["melt and quench on a learned NEP in LAMMPS, and an anneal on PET-MAD-S 1.6, 6 runs (100 atoms): 832 to 1,259 s each on 4 vCPUs (AMD EPYC, Intel Xeon).", "r²SCAN+rVV10 relaxation in VASP, 6 runs (100 atoms): 391 to 754 s each on 16 vCPUs (AMD EPYC, Intel Xeon).", "r²SCAN response to a field in VASP, 4 runs (100 atoms): 933 to 1,790 s each on 16 vCPUs (AMD EPYC, Intel Xeon).", "r²SCAN+rVV10 force constants in VASP, 4 runs (100 atoms): 404 to 683 s each on 16 vCPUs (AMD EPYC, Intel Xeon).", "r²SCAN+rVV10 elastic constants in VASP, 6 runs (100 atoms): 658 to 1,173 s each on 16 vCPUs (AMD EPYC, Intel Xeon).", "HSE06 levels in VASP, 4 runs (100 atoms): 168 to 207 s each on 16 vCPUs (AMD EPYC, Intel Xeon).", "r²SCAN optical spectrum in VASP, 4 runs (100 atoms): 363 to 850 s each on 16 vCPUs (AMD EPYC, Intel Xeon)."]}